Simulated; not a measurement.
{"series": "the step Si–Si + H₂O → Si–OH + H–Si, at the O vacancy of amorphous SiO₂ in a stack of orthorhombic HfO₂(100) on amorphous SiO₂, by its depth at interface 1, orthorhombic HfO₂(100) under amorphous SiO₂", "what_changes": "its depth, and with it the local bonds and strain, which differ from site to site", "about": "These values are gathered from the members' own records, and the series may have further members that aren't given here. A pair of members is compared in the methods that have both. The methods disagree on it if two put it in opposite orders, each by more than any stated margin, and it's otherwise too close to tell if one is within that margin. Signs are counted likewise. A percentage is null where the mean size is within the margin. Agreement between methods doesn't show that they're right.", "quantities": [{"quantity": "the barrier from the start, in eV", "methods_and_checks": ["Plane-wave PAW DFT, with waves that fade out about a cutoff of 510 eV and end at 561, the one k-point (¼, ¼, ¼) and 0.01 eV of Gaussian smearing. A learned potential proposed each route, and r²SCAN and HSE06 each relaxed its ends and its elastic band, unless a member's note says otherwise. The other hybrids are single points on HSE06's path, and the other functionals on r²SCAN's. Each member has its own lowest route, so the partner atoms can differ, as well as what the series changes. A route has a start and an end. Each is this route's own local minimum, with the reactants or the products side by side, and their lowest form can lie well under it. A site alone was relaxed once from the clean stack's structure, with no search for lower forms. Against 10 measured activation energies of H₂'s reaction with dangling bonds and of the H's loss, with zero-point terms, HSE06 was 0.35 eV off on average (16% of their size). That missed our marks, but beat predicting no change between like cases. The others' mean misses were: HISS 0.36 eV (17%), r²SCAN 0.39 eV (18%). At the Si and Ge of a channel, its barriers counted from H₂ in the gas were on average 0.33 eV too low (21%), and its energies to free an H atom 0.48 eV too high (18%). Some of the measured barriers count from H₂ dissolved in the oxide, which could move that first error by 0.1 eV (6%) either way. Those are all in Si, SiGe, SiC or SiO₂, and no other material's, passivant's or step's energy was checked."], "members": [{"member": "at a depth of 1.9 Å (O254, which was bonded to four O)", "note": "In HSE06 and r²SCAN the step between the relaxed ends differs from its name, as Si169–H264 also forms.", "HSE06": 2.28, "HISS": 2.37, "r²SCAN": 2.18, "r²SCAN+rVV10": 2.2, "RPBE": 2.28}, {"member": "at a depth of 5.0 Å (O149, which was bonded to four O)", "note": "The two functionals' paths differ, so only the values on HSE06's are given here. In HSE06 and r²SCAN an atom over 5 Å away moves by over 0.4 Å between the ends, so the energies may include a change in the stack itself. In r²SCAN another route's end, with the products placed otherwise, lies 0.09 eV under this one's, so the barrier from there is that much higher. HSE06's start relaxed to another structure than r²SCAN's, with an atom over 0.7 Å away, so their reaction energies and the barriers from there can't be compared.", "HSE06": 1.41, "HISS": 1.57}], "agreement": {"margin": 0.05, "all methods": {"on_each_member's_sign": {"agree": 2, "disagree": 0}, "on_each_pair's_order": {"agree": 1, "disagree": 0}}, "HISS against HSE06": {"on_each_member's_sign": {"agree": 2, "disagree": 0}, "on_each_pair's_order": {"agree": 1, "disagree": 0}, "mean_difference": 0.125, "mean_absolute_difference_as_percent_of_the_mean_size": 6.8, "mean_absolute_difference_in_changes_between_members_as_percent_of_their_mean_size": 8.0}}}, {"quantity": "the reverse barrier, in eV", "methods_and_checks": ["Plane-wave PAW DFT, with waves that fade out about a cutoff of 510 eV and end at 561, the one k-point (¼, ¼, ¼) and 0.01 eV of Gaussian smearing. A learned potential proposed each route, and r²SCAN and HSE06 each relaxed its ends and its elastic band, unless a member's note says otherwise. The other hybrids are single points on HSE06's path, and the other functionals on r²SCAN's. Each member has its own lowest route, so the partner atoms can differ, as well as what the series changes. A route has a start and an end. Each is this route's own local minimum, with the reactants or the products side by side, and their lowest form can lie well under it. A site alone was relaxed once from the clean stack's structure, with no search for lower forms. Against 10 measured activation energies of H₂'s reaction with dangling bonds and of the H's loss, with zero-point terms, HSE06 was 0.35 eV off on average (16% of their size). That missed our marks, but beat predicting no change between like cases. The others' mean misses were: HISS 0.36 eV (17%), r²SCAN 0.39 eV (18%). At the Si and Ge of a channel, its barriers counted from H₂ in the gas were on average 0.33 eV too low (21%), and its energies to free an H atom 0.48 eV too high (18%). Some of the measured barriers count from H₂ dissolved in the oxide, which could move that first error by 0.1 eV (6%) either way. Those are all in Si, SiGe, SiC or SiO₂, and no other material's, passivant's or step's energy was checked."], "members": [{"member": "at a depth of 1.9 Å (O254, which was bonded to four O)", "note": "In HSE06 and r²SCAN the step between the relaxed ends differs from its name, as Si169–H264 also forms.", "HSE06": 1.8, "HISS": 1.97, "r²SCAN": 1.71, "r²SCAN+rVV10": 1.69, "RPBE": 1.36}, {"member": "at a depth of 5.0 Å (O149, which was bonded to four O)", "note": "In HSE06 and r²SCAN an atom over 5 Å away moves by over 0.4 Å between the ends, so the energies may include a change in the stack itself. In r²SCAN another route's end, with the products placed otherwise, lies 0.09 eV under this one's, so the barrier from there is that much higher. HSE06's start relaxed to another structure than r²SCAN's, with an atom over 0.7 Å away, so their reaction energies and the barriers from there can't be compared.", "HSE06": 2.41, "HISS": 2.66, "r²SCAN": 2.54, "r²SCAN+rVV10": 2.52, "RPBE": 2.28}], "agreement": {"margin": 0.05, "all methods": {"on_each_member's_sign": {"agree": 2, "disagree": 0}, "on_each_pair's_order": {"agree": 1, "disagree": 0}}, "HISS against HSE06": {"on_each_member's_sign": {"agree": 2, "disagree": 0}, "on_each_pair's_order": {"agree": 1, "disagree": 0}, "mean_difference": 0.21, "mean_absolute_difference_as_percent_of_the_mean_size": 10.0, "mean_absolute_difference_in_changes_between_members_as_percent_of_their_mean_size": 13.1}, "r²SCAN against HSE06": {"on_each_member's_sign": {"agree": 2, "disagree": 0}, "on_each_pair's_order": {"agree": 1, "disagree": 0}, "mean_difference": 0.02, "mean_absolute_difference_as_percent_of_the_mean_size": 5.2, "mean_absolute_difference_in_changes_between_members_as_percent_of_their_mean_size": 36.1}, "r²SCAN+rVV10 against HSE06": {"on_each_member's_sign": {"agree": 2, "disagree": 0}, "on_each_pair's_order": {"agree": 1, "disagree": 0}, "mean_difference": 0.0, "mean_absolute_difference_as_percent_of_the_mean_size": 5.2, "mean_absolute_difference_in_changes_between_members_as_percent_of_their_mean_size": 36.1}, "RPBE against HSE06": {"on_each_member's_sign": {"agree": 2, "disagree": 0}, "on_each_pair's_order": {"agree": 1, "disagree": 0}, "mean_difference": -0.285, "mean_absolute_difference_as_percent_of_the_mean_size": 13.5, "mean_absolute_difference_in_changes_between_members_as_percent_of_their_mean_size": 50.8}}}, {"quantity": "the reaction energy, in eV", "methods_and_checks": ["Plane-wave PAW DFT, with waves that fade out about a cutoff of 510 eV and end at 561, the one k-point (¼, ¼, ¼) and 0.01 eV of Gaussian smearing. A learned potential proposed each route, and r²SCAN and HSE06 each relaxed its ends and its elastic band, unless a member's note says otherwise. The other hybrids are single points on HSE06's path, and the other functionals on r²SCAN's. Each member has its own lowest route, so the partner atoms can differ, as well as what the series changes. A route has a start and an end. Each is this route's own local minimum, with the reactants or the products side by side, and their lowest form can lie well under it. A site alone was relaxed once from the clean stack's structure, with no search for lower forms. Against 10 measured activation energies of H₂'s reaction with dangling bonds and of the H's loss, with zero-point terms, HSE06 was 0.35 eV off on average (16% of their size). That missed our marks, but beat predicting no change between like cases. The others' mean misses were: HISS 0.36 eV (17%), r²SCAN 0.39 eV (18%). At the Si and Ge of a channel, its barriers counted from H₂ in the gas were on average 0.33 eV too low (21%), and its energies to free an H atom 0.48 eV too high (18%). Some of the measured barriers count from H₂ dissolved in the oxide, which could move that first error by 0.1 eV (6%) either way. Those are all in Si, SiGe, SiC or SiO₂, and no other material's, passivant's or step's energy was checked."], "members": [{"member": "at a depth of 1.9 Å (O254, which was bonded to four O)", "note": "In HSE06 and r²SCAN the step between the relaxed ends differs from its name, as Si169–H264 also forms.", "HSE06": 0.49, "HISS": 0.41, "r²SCAN": 0.47, "r²SCAN+rVV10": 0.51, "RPBE": 0.92}, {"member": "at a depth of 5.0 Å (O149, which was bonded to four O)", "note": "The two functionals' paths differ, so only the values on HSE06's are given here. In HSE06 and r²SCAN an atom over 5 Å away moves by over 0.4 Å between the ends, so the energies may include a change in the stack itself. In r²SCAN another route's end, with the products placed otherwise, lies 0.09 eV under this one's, so the barrier from there is that much higher. HSE06's start relaxed to another structure than r²SCAN's, with an atom over 0.7 Å away, so their reaction energies and the barriers from there can't be compared.", "HSE06": -0.99, "HISS": -1.09}], "agreement": {"margin": 0.05, "all methods": {"on_each_member's_sign": {"agree": 2, "disagree": 0}, "on_each_pair's_order": {"agree": 1, "disagree": 0}}, "HISS against HSE06": {"on_each_member's_sign": {"agree": 2, "disagree": 0}, "on_each_pair's_order": {"agree": 1, "disagree": 0}, "mean_difference": -0.09, "mean_absolute_difference_as_percent_of_the_mean_size": 12.2, "mean_absolute_difference_in_changes_between_members_as_percent_of_their_mean_size": 1.4}}}, {"quantity": "the top's height over the separated reactants, with the site neutral, any molecule in the gas and any carrier at the band edge of orthorhombic HfO₂, in eV", "methods_and_checks": ["Plane-wave PAW DFT, with waves that fade out about a cutoff of 510 eV and end at 561, the one k-point (¼, ¼, ¼) and 0.01 eV of Gaussian smearing. A learned potential proposed each route, and r²SCAN and HSE06 each relaxed its ends and its elastic band, unless a member's note says otherwise. The other hybrids are single points on HSE06's path, and the other functionals on r²SCAN's. Each member has its own lowest route, so the partner atoms can differ, as well as what the series changes. A route has a start and an end. Each is this route's own local minimum, with the reactants or the products side by side, and their lowest form can lie well under it. A site alone was relaxed once from the clean stack's structure, with no search for lower forms. Against 10 measured activation energies of H₂'s reaction with dangling bonds and of the H's loss, with zero-point terms, HSE06 was 0.35 eV off on average (16% of their size). That missed our marks, but beat predicting no change between like cases. The others' mean misses were: HISS 0.36 eV (17%), r²SCAN 0.39 eV (18%). At the Si and Ge of a channel, its barriers counted from H₂ in the gas were on average 0.33 eV too low (21%), and its energies to free an H atom 0.48 eV too high (18%). Some of the measured barriers count from H₂ dissolved in the oxide, which could move that first error by 0.1 eV (6%) either way. Those are all in Si, SiGe, SiC or SiO₂, and no other material's, passivant's or step's energy was checked."], "members": [{"member": "at a depth of 1.9 Å (O254, which was bonded to four O)", "note": "In HSE06 and r²SCAN the step between the relaxed ends differs from its name, as Si169–H264 also forms.", "HSE06": 1.79, "HISS": 1.75, "r²SCAN": 1.4, "r²SCAN+rVV10": 1.16, "RPBE": 2.31}, {"member": "at a depth of 5.0 Å (O149, which was bonded to four O)", "note": "In HSE06 and r²SCAN an atom over 5 Å away moves by over 0.4 Å between the ends, so the energies may include a change in the stack itself. In r²SCAN another route's end, with the products placed otherwise, lies 0.09 eV under this one's, so the barrier from there is that much higher. HSE06's start relaxed to another structure than r²SCAN's, with an atom over 0.7 Å away, so their reaction energies and the barriers from there can't be compared.", "HSE06": 1.2, "HISS": 1.32, "r²SCAN": 0.92, "r²SCAN+rVV10": 0.68, "RPBE": 1.37}], "agreement": {"margin": 0.05, "all methods": {"on_each_member's_sign": {"agree": 2, "disagree": 0}, "on_each_pair's_order": {"agree": 1, "disagree": 0}}, "HISS against HSE06": {"on_each_member's_sign": {"agree": 2, "disagree": 0}, "on_each_pair's_order": {"agree": 1, "disagree": 0}, "mean_difference": 0.04, "mean_absolute_difference_as_percent_of_the_mean_size": 5.4, "mean_absolute_difference_in_changes_between_members_as_percent_of_their_mean_size": 27.1}, "r²SCAN against HSE06": {"on_each_member's_sign": {"agree": 2, "disagree": 0}, "on_each_pair's_order": {"agree": 1, "disagree": 0}, "mean_difference": -0.335, "mean_absolute_difference_as_percent_of_the_mean_size": 22.4, "mean_absolute_difference_in_changes_between_members_as_percent_of_their_mean_size": 18.6}, "r²SCAN+rVV10 against HSE06": {"on_each_member's_sign": {"agree": 2, "disagree": 0}, "on_each_pair's_order": {"agree": 1, "disagree": 0}, "mean_difference": -0.575, "mean_absolute_difference_as_percent_of_the_mean_size": 38.5, "mean_absolute_difference_in_changes_between_members_as_percent_of_their_mean_size": 18.6}, "RPBE against HSE06": {"on_each_member's_sign": {"agree": 2, "disagree": 0}, "on_each_pair's_order": {"agree": 1, "disagree": 0}, "mean_difference": 0.345, "mean_absolute_difference_as_percent_of_the_mean_size": 23.1, "mean_absolute_difference_in_changes_between_members_as_percent_of_their_mean_size": 59.3}}}]}